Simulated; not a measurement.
{"formula": "Sr2Ru2GeN", "space_group": "Immm", "property": "orbital make-up of the electronic states", "method": {"name": "r²SCAN, with Löwdin's projections of the states", "program": "our DFT code", "known_error": "In our tests on 61 crystals, our DFT code and VASP agreed within 0.05 eV on a centre and 1 point on a share nine times in ten, but another choice of orbitals often changes a share by 10 to 60% of itself, and typically moves a centre by 0.1 eV, or by 0.3 for an early metal's d and 0.7 for a metal's p."}, "notes": ["Our DFT code projects the states on free atoms' orbitals, made orthogonal by Löwdin's method, and our own script averages over energy, so counts and shares are approximate.", "A shell's centre is the mean energy of the middle 80% of its filled states, over all its element's atoms, and its marks are the means around their 10% and 90% points. Its count includes its share of the bonds, so a formally empty shell has one too.", "What a shell has below the lowest energy that is counted, as in the 2s bands of N, O and F, is left out, so its count can be short.", "Energies are from the Fermi level, and states are counted down to −12 eV, or −17 for Ge 4s. A shell may have gaps between its marks, so its centre is a mean and needn't be a level. Weight in a distant band can pull a mark far out, and the centre too.", "Densities of states are of both spins, and are converged to about 5%, except beside narrow peaks and in dips. Those at the Fermi level are averaged over about 0.1 eV, so beside a steep edge they take in its tail.", "The rest of the states lies in shells that aren't named, such as most elements' outer s, or in no orbital, as between the atoms. Most metals' empty p shells aren't projected on, so their neighbours' counts and shares take in part of that weight.", "The empty d shell of Sr is projected on for the shares, and not for the counts.", "The d shell of Sr is wide enough to take in part of the neighbours' states, so its weight at the Fermi level can be too high."], "structure": {"cell": {"a": 3.991, "b": 6.6, "c": 9.573}, "sites": [["Sr", "4i", 0, 0, 0.3076], ["Ru", "4g", 0, 0.2163, 0], ["Ge", "2b", 0, 0.5, 0.5], ["N", "2d", 0.5, 0, 0.5]], "relaxed_in": "r²SCAN", "starting_structure": "a calculated one, made by putting other elements into a structure from the Materials Project or the Crystallography Open Database and relaxing it with the learned potential PET-OMat"}, "values": {"filled_shells": {"Ru 4d": {"electrons_per_atom": 7.4, "centre_eV": -2.05, "lower_mark_eV": -5.2, "upper_mark_eV": -0.7}, "Ge 4s": {"electrons_per_atom": 1.5, "centre_eV": -8.97, "lower_mark_eV": -9.3, "upper_mark_eV": -6.0}, "Ge 4p": {"electrons_per_atom": 3.1, "centre_eV": -2.95, "lower_mark_eV": -4.1, "upper_mark_eV": -1.0}, "N 2p": {"electrons_per_atom": 4.1, "centre_eV": -4.82, "lower_mark_eV": -6.1, "upper_mark_eV": -1.6}}, "states_at_the_fermi_level_per_eV_per_atom": 0.46, "mean_states_per_eV_per_atom_in_ranges_from_the_fermi_level": {"−1.5 to 0 eV": 0.97, "−0.3 to 0 eV": 0.44, "0 to 0.3 eV": 0.39, "0 to 1.5 eV": 0.46}, "shares_at_the_fermi_level_percent": {"Ru 4d": 54, "Sr 4d": 16, "N 2p": 10, "Ge 4p": 9, "Ge 4s": 1, "the rest": 10}, "states_at_the_fermi_level_per_eV_per_atom_of_its_element": {"Sr 4d": 0.22, "Ru 4d": 0.74, "Ge 4s": 0.025, "Ge 4p": 0.25, "N 2p": 0.26}}, "ground_state": {"method": "r²SCAN", "program": "our DFT code", "energy_above_hull_meV_per_atom": 39, "magnetic_order": "none"}, "notes_on_the_results": {"notes": ["Within 1.5 eV of the Fermi level the density of states, per eV and atom and averaged over about 0.1 eV, is highest (2.17) at −1.35 eV. It stays above half of that from −1.88 to −1.02 eV, which reaches beyond those 1.5 eV. Within 1.5 eV of the Fermi level it is lowest (0.19) at +0.45 eV."]}, "run_times": {"this_property": ["Our DFT code, r²SCAN single point with density of states, 2 runs (6 atoms, 10×10×10 k-mesh, 19×19×19 k-mesh for the density of states): 27 to 30 s each on 16 vCPUs (AMD EPYC).", "Of these, the runs added for the analysis of the shells (methods run: r²SCAN) used 8.0 vCPU-minutes.", "Of these, the runs added for the analysis of the Fermi level (methods run: r²SCAN) used 7.2 vCPU-minutes.", "A calculation may also rest on runs that weren't added for it."]}}